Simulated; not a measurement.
{"formula": "Cu4O3", "space_group": "I4_1/amd", "property": "relaxed structure and ground state", "method": {"name": "r²SCAN0", "program": "dft", "in_general": "The crystal is relaxed with density functional theory in a plane-wave PAW code, using r²SCAN0, a hybrid of r²SCAN with a quarter of exact exchange, with spin. DFT starts from a learned potential's guess (PET-MAD or PET-OMat) where that lies near the starting structure, and from the starting structure too where the guess goes far. A few collinear magnetic orders are tried wherever a moment survives, and the relaxation keeps the starting symmetry unless such an order lowers it. All this is at 0 K, for perfectly ordered crystals, without zero-point energy, spin–orbit coupling, a Hubbard U or long-range dispersion forces. Here r²SCAN relaxes each crystal first and searches its magnetic orders. r²SCAN0 then relaxes it again on a coarser k-mesh, and its energy is corrected to the usual mesh by the change that r²SCAN shows between the two. In HSE06, where we tested it, that leaves an error of about 2 meV per atom in an insulator, and up to 20 in a metal. Where both functionals give a crystal no moments and a gap of over 0.15 eV, and r²SCAN shows that the coarser mesh displaces its structure, that is corrected in the same way."}, "structure": {"origin_choice": 2, "cell": {"a": 5.777, "c": 9.855}, "sites": [["Cu", "8c", 0, 0, 0], ["Cu", "8d", 0, 0, 0.5], ["O", "4a", 0, 0.75, 0.125], ["O", "8e", 0, 0.25, 0.1355]], "relaxed_in": "r²SCAN0", "starting_structure": "a measured one from the Crystallography Open Database", "before_relaxation": {"space_group": "I4_1/amd", "origin_choice": 2, "cell": {"a": 5.837, "c": 9.932}, "sites": [["Cu", "8c", 0, 0, 0], ["Cu", "8d", 0, 0, 0.5], ["O", "4a", 0, 0.75, 0.125], ["O", "8e", 0, 0.25, 0.1327]]}}, "values": {"volume_Å3_per_atom": 11.74, "density_g_per_cm3": 6.1, "formation_energy_eV_per_atom": -0.794, "band_gap_eV": 3.75, "least_direct_gap_eV": 3.75, "magnetic_order": "antiferromagnetic", "net_spin_moment_μB_per_formula_unit": 0.0, "largest_atomic_spin_moment_μB": 0.75}, "measured": ["Measured at an unlisted temperature: a = 5.837 Å and c = 9.932 Å (O’Keeffe and Bovin, American Mineralogist 63, 180, 1978; COD 9000603). The relaxed volume is 2.8% smaller. In the measured cell, the relaxed fractional coordinates put every atom within 0.03 Å of its measured place."], "notes_on_the_results": {"notes": ["Relaxed Cu₄O₃: space group I4_1/amd, 14 atoms in the primitive cell, 11.74 Å³ per atom, 6.10 g/cm³", "Neighbours: Cu1 has 4 O (2 at 1.90 and 2 at 1.97 Å) and 4 Cu at 2.89 Å [CuO₄ square, angles 83 to 97°]. Cu2 has 2 O at 1.83 Å (180° apart) and 4 Cu at 2.89 Å. O1 has 4 Cu at 1.90 Å. O2 has 4 Cu (2 at 1.83 and 2 at 1.97 Å).", "Formation energy: −0.794 eV per atom, from fcc Cu (space group Fm-3m) and O₂ molecules.", "Magnetism: undecided, since r²SCAN0 can't rank its best parallel and opposed orders. The results here are for the one that is antiferromagnetic, with no net moment. Spins are opposed in half of the Cu1–Cu1 pairs at 2.89 Å and in 3/4 at 3.20 Å. The moments within atomic spheres, whose radii are about 0.4 of each atom's shortest bond and so grow with it, are Cu1 ±0.75; O2 ±0.13 and 0.00 μB. r²SCAN searched the magnetic orders from nine collinear starts, and its best with opposed spins was then relaxed in r²SCAN0 too. In r²SCAN0 that lies 0.7 meV per magnetic atom above parallel spins, which is too little to rank them. The order that can't be ranked against this one has a net moment. r²SCAN favours opposed spins, so an order that wasn't run in r²SCAN0 may lie lower than either. So that difference isn't given as the energy between orders. In r²SCAN itself, the best order with opposed spins lies 30 meV per magnetic atom below parallel spins. The parallel state has little or no gap there.", "This order strains the crystal by up to 0.3%, which is averaged out in the structure above.", "r²SCAN had relaxed the crystal to 11.83 Å³ per atom.", "Band gap (r²SCAN0): 3.75 eV, direct. That is in the zone of the magnetic cell, which is twice as large as the crystal's primitive cell and folds its bands. On this structure r²SCAN's gap is 0.61 eV, and its least direct gap is 0.73 eV."]}, "run_times": {"this_calculation": ["r²SCAN single point, 13 runs: from 7 s (14 atoms, 4×4×4 k-mesh, spin-polarised) to 2.3 min (28 atoms, 100 k-points, spin-polarised, light settings) on 4 vCPUs, summing to 7.9 min.", "r²SCAN single point, 8 runs (spin-polarised): from 10 s (14 atoms, 600 k-points) to 44 s (28 atoms, 128 k-points) on 16 vCPUs, summing to 3.0 min.", "r²SCAN relaxation, 2 runs (spin-polarised): 11 s (14 atoms, 245 k-points, 6 steps) and 20 s (28 atoms, 60 k-points, 4 steps) on 16 vCPUs (AMD EPYC).", "r²SCAN0 single point (28 atoms, 32 k-points, spin-polarised): 86 s on 32 vCPUs (AMD EPYC).", "r²SCAN0 single point, 2 runs (spin-polarised): 51 s (14 atoms, 4×4×4 k-mesh) and 1.9 min (28 atoms, 32 k-points) on 16 vCPUs (Intel Xeon).", "PBEsol+U single point, 4 runs (spin-polarised): from 5 s (14 atoms, 16 k-points) to 16 s (28 atoms, 8 k-points) on 4 vCPUs, summing to 36 s.", "PBEsol+U search for the lowest filling of the orbitals, 2 runs (spin-polarised, light settings): 28 s (28 atoms, 8 k-points) and 45 s (14 atoms, 16 k-points) on 4 vCPUs (AMD EPYC).", "r²SCAN0 single point (28 atoms, 32 k-points, spin-polarised): 8.4 min on 32 vCPUs (AMD EPYC).", "r²SCAN0 single point (14 atoms, 4×4×4 k-mesh, spin-polarised): 96 s on 16 vCPUs (AMD EPYC).", "r²SCAN0 relaxation (14 atoms, 4×4×4 k-mesh, spin-polarised, 5 steps): 1.7 min on 16 vCPUs (AMD EPYC).", "r²SCAN0 relaxation (28 atoms, 32 k-points, spin-polarised, 5 steps): 4.6 min on 32 vCPUs (Intel Xeon).", "r²SCAN single point with band energies, 2 runs (28 atoms, 128 k-points, spin-polarised): 35 s (bands at 8 k-points) and 1.8 min (bands at 102 k-points) on 16 vCPUs (Intel Xeon).", "r²SCAN0 single point with band energies (28 atoms, 32 k-points, bands at 2 k-points, spin-polarised): 85 s on 32 vCPUs (AMD EPYC).", "Together these used 12 vCPU-hours."]}}